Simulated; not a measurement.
{"formula": "Y2InSn", "space_group": "P4/mmm", "property": "orbital make-up of the electronic states", "method": {"name": "r²SCAN, with Löwdin's projections of the states", "program": "our DFT code", "known_error": "In our tests on 61 crystals, our DFT code and VASP agreed within 0.05 eV on a centre and 1 point on a share nine times in ten, but another choice of orbitals often changes a share by 10 to 60% of itself, and typically moves a centre by 0.1 eV, or by 0.3 for an early metal's d and 0.7 for a metal's p."}, "notes": ["Our DFT code projects the states on free atoms' orbitals, made orthogonal by Löwdin's method, and our own script averages over energy, so counts and shares are approximate.", "A shell's centre is the mean energy of the middle 80% of its filled states, over all its element's atoms, and its marks are the means around their 10% and 90% points. Its count includes its share of the bonds, so a formally empty shell has one too.", "Energies are from the Fermi level, and states are counted down to −17 eV. A shell may have gaps between its marks, so its centre is a mean and needn't be a level. Weight in a distant band can pull a mark far out, and the centre too.", "Densities of states are of both spins, and are converged to about 5%, except beside narrow peaks and in dips. Those at the Fermi level are averaged over about 0.1 eV, so beside a steep edge they take in its tail.", "The rest of the states lies in shells that aren't named, such as most elements' outer s, or in no orbital, as between the atoms. Most metals' empty p shells aren't projected on, so their neighbours' counts and shares take in part of that weight.", "The d shell of Y is wide enough to take in part of the neighbours' states, so its weight in the filled states and at the Fermi level can be too high.", "These states are calculated without spin–orbit coupling, which would split In 5p and Sn 5p."], "caution": "The crystal's structure or ground state is in some doubt; see the notes after the results.", "structure": {"cell": {"a": 4.883, "c": 4.436}, "sites": [["Y", "2e", 0, 0.5, 0.5], ["In", "1a", 0, 0, 0], ["Sn", "1c", 0.5, 0.5, 0]], "relaxed_in": "r²SCAN", "starting_structure": "a calculated one from the Alexandria database"}, "values": {"filled_shells": {"Y 4d": {"electrons_per_atom": 2.1, "centre_eV": -2.0, "lower_mark_eV": -6.0, "upper_mark_eV": -0.3}, "In 5s": {"electrons_per_atom": 1.2, "centre_eV": -5.65, "lower_mark_eV": -7.7, "upper_mark_eV": -2.2}, "In 5p": {"electrons_per_atom": 2.2, "centre_eV": -2.31, "lower_mark_eV": -6.1, "upper_mark_eV": -0.6}, "Sn 5s": {"electrons_per_atom": 1.4, "centre_eV": -7.64, "lower_mark_eV": -8.7, "upper_mark_eV": -4.1}, "Sn 5p": {"electrons_per_atom": 2.9, "centre_eV": -2.51, "lower_mark_eV": -5.1, "upper_mark_eV": -1.0}}, "states_at_the_fermi_level_per_eV_per_atom": 0.65, "mean_states_per_eV_per_atom_in_ranges_from_the_fermi_level": {"−1.5 to 0 eV": 0.55, "−0.3 to 0 eV": 0.68, "0 to 0.3 eV": 0.56, "0 to 1.5 eV": 0.66}, "shares_at_the_fermi_level_percent": {"Y 4d": 67, "In 5p": 14, "Sn 5p": 10, "In 5s": 2, "Sn 5s": 1, "the rest": 6}, "states_at_the_fermi_level_per_eV_per_atom_of_its_element": {"Y 4d": 0.87, "In 5s": 0.055, "In 5p": 0.36, "Sn 5s": 0.037, "Sn 5p": 0.27}}, "ground_state": {"method": "r²SCAN", "program": "our DFT code", "energy_above_hull_meV_per_atom": 124, "magnetic_order": "antiferromagnetic"}, "notes_on_the_results": {"notes": ["Within 1.5 eV of the Fermi level the density of states, per eV and atom and averaged over about 0.1 eV, is highest (0.90) at +0.80 eV. Within 1.5 eV of the Fermi level it is lowest (0.40) at −0.55 eV.", "The remaining notes are on the crystal's structure and ground state.", "Another structure of this formula, one from OQMD in space group Amm2, lies 106 meV per atom below the crystal.", "DFT often gives a metal weak moments that the real one lacks, so this one's may not be real."]}, "run_times": {"this_property": ["Our DFT code, r²SCAN single point with density of states (8 atoms, 196 k-points, 1,568-point k-mesh for the density of states, spin-polarised): 24 s on 16 vCPUs (Intel Xeon)."]}}